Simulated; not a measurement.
{"series": "A radical breaks one of a surface atom's bonds (the etchant: X; the surface: Si(100)-(2×1), with one X on each dimer atom; the site: 1; the bond: to *Ge (a back bond); the atom's end groups: X₂; the atom's bonds to the solid: 2; the atom that the radical attacks: the reacting one; the earlier steps: 1 × X₂; the atom's replaced neighbours: 3 Ge)", "what_changes": "the halogen X", "about": "These values are gathered from the members' own records, and the series may have further members that aren't given here. A pair of members is compared in the methods that have both. The methods disagree on it if two put it in opposite orders, each by more than any stated margin, and it's otherwise too close to tell if one is within that margin. Signs are counted likewise. A percentage is null where the mean size is within the margin. Agreement between methods doesn't show that they're right.", "quantities": [{"quantity": "the reaction energy, in eV", "methods_and_checks": ["Plane-wave PAW DFT on slabs in the DFT code, with no zero-point terms. A learned potential proposed the structures, r²SCAN+rVV10 converged them, and any other method is a single point on those. For five abstractions of H from silanes and germane by H or Br atoms in the gas, whose measured activation energies are 0.03 to 0.22 eV, r²SCAN+rVV10 and HSE06-D3(BJ) gave no barrier, and CCSD(T) on r²SCAN+rVV10's paths was 67% too low, so all missed our mark. The highest step of one atom's removal didn't predict the measured activation energies of eight whole etches of Si and SiO₂, and missed our mark. Three of those, all by halogens or their atoms, had a stage for which no path to a stable product was found, and the other five were off by 0.8 eV on average (about 80%). RPBE has no dispersion term, so can put a state that dispersion binds, as it does a large adsorbed molecule, far too high. The methods' agreement is therefore also counted without it. A value “on a cluster” is a hybrid's on the slab, corrected to the named method on a cluster that is cut from it, and so isn't independent of that hybrid's."], "members": [{"member": "F", "note": "Its own record lists a doubt.", "r²SCAN+rVV10": -4.2, "CCSD(T) on a cluster": -4.06, "HSE06-D3(BJ)": -3.93, "rev-vdW-DF2": -4.3, "RPBE": -3.92, "ωB97M-V on a cluster": -4.11}, {"member": "Cl", "note": "Its own record lists a doubt. Its layer is crowded, and the value includes that strain or its relief.", "r²SCAN+rVV10": -2.64, "HSE06-D3(BJ)": -2.57, "rev-vdW-DF2": -2.51, "RPBE": -1.99, "ωB97M-V on a cluster": -2.65}], "agreement": {"margin": 0.03, "all methods but CCSD(T) on a cluster and RPBE and ωB97M-V on a cluster": {"on_each_member's_sign": {"agree": 2, "disagree": 0}, "on_each_pair's_order": {"agree": 1, "disagree": 0}}, "all methods": {"on_each_member's_sign": {"agree": 2, "disagree": 0}, "on_each_pair's_order": {"agree": 1, "disagree": 0}}, "HSE06-D3(BJ) against r²SCAN+rVV10": {"on_each_member's_sign": {"agree": 2, "disagree": 0}, "on_each_pair's_order": {"agree": 1, "disagree": 0}, "mean_difference": 0.17, "mean_absolute_difference_as_percent_of_the_mean_size": 5.0, "mean_absolute_difference_in_changes_between_members_as_percent_of_their_mean_size": 12.8}, "rev-vdW-DF2 against r²SCAN+rVV10": {"on_each_member's_sign": {"agree": 2, "disagree": 0}, "on_each_pair's_order": {"agree": 1, "disagree": 0}, "mean_difference": 0.015, "mean_absolute_difference_as_percent_of_the_mean_size": 3.4, "mean_absolute_difference_in_changes_between_members_as_percent_of_their_mean_size": 14.7}, "RPBE against r²SCAN+rVV10": {"on_each_member's_sign": {"agree": 2, "disagree": 0}, "on_each_pair's_order": {"agree": 1, "disagree": 0}, "mean_difference": 0.465, "mean_absolute_difference_as_percent_of_the_mean_size": 13.6, "mean_absolute_difference_in_changes_between_members_as_percent_of_their_mean_size": 23.7}, "ωB97M-V on a cluster against r²SCAN+rVV10": {"on_each_member's_sign": {"agree": 2, "disagree": 0}, "on_each_pair's_order": {"agree": 1, "disagree": 0}, "mean_difference": 0.04, "mean_absolute_difference_as_percent_of_the_mean_size": 1.5, "mean_absolute_difference_in_changes_between_members_as_percent_of_their_mean_size": 6.4}}}]}